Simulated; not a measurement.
{"property": "hyperfine couplings of a paramagnetic defect, as ESR and ENDOR would see them", "host": "monoclinic HfO₂", "formula": "HfO2", "defect": "In on a site of Hf", "symbol": "In_Hf", "charge": 0, "spin_S": "1/2", "method": "Every coupling is calculated by DFT, and not measured, in the plane-wave PAW program VASP 6.6.1 (a patched build), with the tensors as in Szász, Hornos, Marsman and Gali (Phys. Rev. B 88, 075202). Each is under its method's name: the screened hybrid HSE06; DD-PBE0, an unscreened hybrid with a share of 1/ε∞ = 0.22 of exact exchange (with ε∞ from r²SCAN in our DFT code); the meta-GGA r²SCAN; or the GGA PBEsol. With less exact exchange a trapped carrier tends to spread further. The cell has 144 sites, on r²SCAN's lattice from our DFT code, with the Γ point alone, a cutoff of 400 eV and the PAW files Hf_sv, In_d and O. The starting structure and the spin came from an earlier search over sites, shapes and spins, in r²SCAN and HSE06 in our DFT code. HSE06 relaxed it at that spin, aiming at forces under 0.05 eV/Å. Each method was then made self-consistent at that one structure and spin, from HSE06's orbitals. The contact term includes VASP's perturbative term for the core's polarisation at O, which VASP finds with a GGA's potential in every method. It leaves out the frozen core's polarisation at Hf and In. No quadrupole coupling is given for Hf, as the field gradient there depends too much on the PAW file or on spin–orbit coupling. The calculation is scalar-relativistic, with no spin–orbit coupling, and so has no g shift and no orbital term. It has no vibrations either. Nuclear spins, moments and abundances are from EasySpin's table, after Stone (IAEA INDC(NDS)-0658 and 0650).", "lab_check": "For nuclei other than transition-metal guests' own, the method passed its check against 73 measured couplings of 45 centres: HSE06's median error in a coupling's size was 7%, with 65 within 30%. DD-PBE0's was 7%, r²SCAN's 10% and PBEsol's 19%. HSE06's median error in 16 measured quadrupole couplings' sizes was 8%, and 58 of 71 centres had the point group of their source's model. Signs weren't checked, and many of the measured values were read from abstracts or from others' tables. Another 8 measured centres have no finished calculation.", "known_error": "In tests in HSE06 on a few centres, the largest coupling of the atom with the most spin changed by up to 7% in a cell twice as large (5 centres, in SiC, AlN, Si₃N₄ and HfO₂), by up to 3% with a higher cutoff and finer grids (9 centres), and by under 1% when relaxed further (10). In the first two of those tests, weaker couplings changed by up to 11% and 6%. All of those were at the Γ point. For five more centres in smaller cells of InGaZnO₄, In₂O₃ and ZnO, three of them at a mean-value point, the higher cutoff and finer grids changed none by over 4%. In narrower gaps the spin reaches further, and the errors are larger: for Se⁺ in Si, in PBEsol, 512 sites on a mesh changed the nearest Si's coupling by about 20%, and a weaker one by over a factor of two. Each PAW file was tested on a few small radicals or free ions, against all-electron X2C in PySCF in the same functional, with the coupling's operator by our own code. Each isotope below has VASP's error in a for the worst test with s-like spin, and for the worst with pure p or d spin, whose a comes from polarisation alone, where there was such a test. Those errors are percentages of the all-electron HSE06 value, and a positive one lies on the side away from zero. With p or d spin, much of r²SCAN's and PBEsol's difference from HSE06 in a is this error in the core's treatment, so b and the atoms' spins compare the functionals more fairly. The field gradients weren't tested in that way. Quadrupole couplings of B, Zn, Ga, Ge and In may be somewhat off. Searching 61 defects again, with three times the random moves, found a lower state at 7 of their 183 stable charges (4%).", "definitions": "Couplings are for H = S·A·I, with the state's whole spin S, and include the sign of the isotope's magnetic moment. The isotropic part a is the contact term. The axial part b is half of the dipolar principal value of largest size, so an axial tensor has a + 2b along its axis and a − b across it. At g = 2, 28.0 MHz splits a line by 1 mT. Vzz is the electric field gradient's principal value of largest size, and η is |Vxx − Vyy|/|Vzz|. In the methods other than HSE06, b and Vzz are from the principal values whose axes lie nearest to HSE06's. An atom's spin is the net spin, in electrons, of all the space that is nearer to it than to any other atom, so a vacancy's is shared among its neighbours. The parts by angular momentum are those within its PAW sphere, which misses much of a diffuse orbital and can take in some of a neighbour's. Places are in Å from the defect's middle. They and the axes are in the Cartesian frame of the primitive cell below. A small v is a vacancy.", "notes": ["The search met a lower state, at this charge or another, in which the host had rearranged further or another defect had formed. That state wasn't taken as a start."], "structure_in_HSE06": {"in_words": "One In lies on a 7-fold site of Hf, with 7 O at 2.09 to 2.49 Å.", "atoms_as_element_x_y_z_spin": ["In 0.00 0.00 0.00 0.00", "O 1.79 -1.00 0.42 0.03", "O 1.16 1.64 -0.64 0.02", "O -0.69 -1.43 -1.42 0.00", "O -1.51 1.23 1.06 0.02", "O -1.11 -1.52 1.26 0.00", "O -1.19 1.16 -1.66 0.00", "O 0.78 0.74 2.24 0.63", "O 0.39 1.48 4.42 0.30"]}, "spin_on_all_atoms_by_element": {"HSE06": {"Hf": -0.03, "In": 0.0, "O": 1.03}, "DD-PBE0": {"Hf": -0.03, "In": 0.0, "O": 1.03}, "r²SCAN": {"Hf": -0.03, "In": 0.0, "O": 1.03}, "PBEsol": {"Hf": -0.03, "In": 0.0, "O": 1.02}}, "isotopes": {"¹¹⁵In": {"I": "9/2", "γ/2π_MHz/T": 9.386, "Q_barn": 0.77, "natural_abundance_percent": 95.71, "tests_on_radicals": {"with s-like spin": {"all_electron_a_in_HSE06_MHz": 3007, "VASP's_error_percent": {"HSE06": -3, "r²SCAN": 0, "PBEsol": 1}}, "with pure p spin": {"all_electron_a_in_HSE06_MHz": -489, "VASP's_error_percent": {"HSE06": -3, "r²SCAN": 2, "PBEsol": -2}}, "VASP's_error_in_b_in_HSE06_percent": 0}}, "¹⁷O": {"I": "5/2", "γ/2π_MHz/T": -5.774, "Q_barn": -0.0256, "natural_abundance_percent": 0.038, "tests_on_radicals": {"with s-like spin": {"all_electron_a_in_HSE06_MHz": -275, "VASP's_error_percent": {"HSE06": 3, "r²SCAN": 15, "PBEsol": 6}}, "with pure p spin": {"all_electron_a_in_HSE06_MHz": -58.8, "VASP's_error_percent": {"HSE06": 5, "r²SCAN": 69, "PBEsol": 19}}, "VASP's_error_in_b_in_HSE06_percent": 2}}, "¹⁷⁷Hf": {"I": "7/2", "γ/2π_MHz/T": 1.728, "Q_barn": 3.37, "natural_abundance_percent": 18.6, "tests_on_radicals": {"with pure d spin": "none", "with s-like spin": {"all_electron_a_in_HSE06_MHz": 511, "VASP's_error_percent": {"HSE06": 10, "r²SCAN": 10, "PBEsol": 12}}, "VASP's_error_in_b_in_HSE06_percent": -7}}}, "about_the_shells": "No symmetry was imposed on the runs. The approximate point group has those of the crystal's operations that keep the nearby atoms within 0.07 Å (0.2 Å in a flexible network, if its bonds match), and the main spins and their couplings within 15%, in HSE06 or on a mesh if one was run. Spins and tensors are averaged over it, since the supercell and its k-point often have less symmetry than the defect. Where they split like nuclei by more than that, the group found is too low. A shell is the nuclei of one element that lie about as far from the defect's middle and whose principal values match within about 5% of the largest, by symmetry or by chance. Its values are their mean, and its place, neighbours and axis are those of one of them. Only the defect's own atoms, those with the most spin and the most strongly coupled are given, and none that lies nearly as close to the defect's image in the next cell. The values are for one frozen structure, whose spin can be gathered on fewer atoms than ESR finds. A real centre that hops or tunnels between like distortions shows their average, and one on another of the host's sites may differ.", "approximate_point_group": "C1", "shells": [{"nucleus": "¹¹⁵In", "count": 1, "role": "the defect's own", "place_Å": "0.00 0.00 0.00", "from_the_nearest_atom_with_the_most_spin_Å": 2.49, "neighbours": "7 O at 2.09 to 2.49 Å", "spin_on_each_atom": {"HSE06": 0.001, "DD-PBE0": 0.001, "r²SCAN": 0.001, "PBEsol": 0.003}, "spin_in_its_sphere_in_HSE06": {"s": -0.005, "p": -0.003, "d": 0.006}, "isotropic_a_MHz": {"HSE06": -130, "DD-PBE0": -126, "r²SCAN": -122, "PBEsol": -74.5}, "axial_b_MHz": {"HSE06": 2.83, "DD-PBE0": 2.81, "r²SCAN": 2.36, "PBEsol": 2.62}, "principal_values_in_HSE06_MHz": [-134, -133, -125], "axis_of_b_in_HSE06": "0.17 0.26 0.95", "quadrupole_coupling_eQVzz/h_MHz": {"HSE06": 167, "DD-PBE0": 166, "r²SCAN": 156, "PBEsol": 151}, "η_in_HSE06": 0.25}, {"nucleus": "¹⁷O", "count": 1, "role": "the one with the most spin in HSE06", "place_Å": "0.78 0.74 2.24", "neighbours": "2 Hf at 2.07 to 2.11 Å, 1 O at 2.33 Å and 1 In at 2.49 Å", "spin_on_each_atom": {"HSE06": 0.635, "DD-PBE0": 0.622, "r²SCAN": 0.566, "PBEsol": 0.473}, "spin_in_its_sphere_in_HSE06": {"s": 0.011, "p": 0.53}, "isotropic_a_MHz": {"HSE06": -48.4, "DD-PBE0": -45.3, "r²SCAN": -78.3, "PBEsol": -26.3}, "core's_part_of_a_in_HSE06_MHz": 84.5, "axial_b_MHz": {"HSE06": -98.7, "DD-PBE0": -96.8, "r²SCAN": -88.6, "PBEsol": -71.8}, "principal_values_in_HSE06_MHz": [-246, 51.2, 49.5], "axis_of_b_in_HSE06": "0.03 0.05 1.00", "quadrupole_coupling_eQVzz/h_MHz": {"HSE06": -11.8, "DD-PBE0": -11.6, "r²SCAN": -10.3, "PBEsol": -8.35}, "η_in_HSE06": 0.32}, {"nucleus": "¹⁷O", "count": 1, "place_Å": "0.39 1.48 4.42", "from_the_nearest_atom_with_the_most_spin_Å": 2.33, "neighbours": "3 Hf at 2.09 to 2.15 Å and 1 O at 2.33 Å", "spin_on_each_atom": {"HSE06": 0.296, "DD-PBE0": 0.301, "r²SCAN": 0.306, "PBEsol": 0.298}, "spin_in_its_sphere_in_HSE06": {"s": 0.008, "p": 0.256}, "isotropic_a_MHz": {"HSE06": -46.1, "DD-PBE0": -43.9, "r²SCAN": -58.0, "PBEsol": -28.7}, "core's_part_of_a_in_HSE06_MHz": 41.5, "axial_b_MHz": {"HSE06": -48.7, "DD-PBE0": -49.2, "r²SCAN": -49.5, "PBEsol": -46.2}, "principal_values_in_HSE06_MHz": [-143, 2.98, 2.1], "axis_of_b_in_HSE06": "-0.31 0.50 0.81", "quadrupole_coupling_eQVzz/h_MHz": {"HSE06": -4.52, "DD-PBE0": -4.63, "r²SCAN": -4.69, "PBEsol": -4.4}, "η_in_HSE06": 0.31}, {"nucleus": "¹⁷⁷Hf", "count": 1, "place_Å": "-0.50 2.32 2.65", "from_the_nearest_atom_with_the_most_spin_Å": 2.07, "neighbours": "7 O at 2.07 to 2.18 Å", "spin_on_each_atom": {"HSE06": -0.017, "DD-PBE0": -0.017, "r²SCAN": -0.016, "PBEsol": -0.012}, "spin_in_its_sphere_in_HSE06": {"s": -0.001, "p": -0.001, "d": -0.017}, "isotropic_a_MHz": {"HSE06": -22.1, "DD-PBE0": -21.5, "r²SCAN": -20.8, "PBEsol": -16.8}, "axial_b_MHz": {"HSE06": 0.75, "DD-PBE0": 0.72, "r²SCAN": 0.69, "PBEsol": 0.48}, "principal_values_in_HSE06_MHz": [-23.2, -22.6, -20.7], "axis_of_b_in_HSE06": "0.76 0.64 0.14"}, {"nucleus": "¹⁷⁷Hf", "count": 1, "place_Å": "2.56 -0.40 2.26", "from_the_nearest_atom_with_the_most_spin_Å": 2.11, "neighbours": "7 O at 2.05 to 2.25 Å", "spin_on_each_atom": {"HSE06": -0.007, "DD-PBE0": -0.007, "r²SCAN": -0.008, "PBEsol": -0.006}, "spin_in_its_sphere_in_HSE06": {"p": -0.001, "d": -0.008}, "isotropic_a_MHz": {"HSE06": -15.9, "DD-PBE0": -15.4, "r²SCAN": -15.7, "PBEsol": -12.1}, "axial_b_MHz": {"HSE06": -0.65, "DD-PBE0": -0.63, "r²SCAN": -0.56, "PBEsol": -0.4}, "principal_values_in_HSE06_MHz": [-17.2, -15.5, -15.0], "axis_of_b_in_HSE06": "0.79 -0.59 0.14"}, {"nucleus": "¹⁷O", "count": 1, "place_Å": "1.79 -1.00 0.42", "from_the_nearest_atom_with_the_most_spin_Å": 2.72, "neighbours": "2 Hf at 2.03 to 2.08 Å and 1 In at 2.09 Å", "spin_on_each_atom": {"HSE06": 0.029, "DD-PBE0": 0.029, "r²SCAN": 0.032, "PBEsol": 0.033}, "spin_in_its_sphere_in_HSE06": {"s": 0.001, "p": 0.027}, "isotropic_a_MHz": {"HSE06": -6.32, "DD-PBE0": -6.05, "r²SCAN": -7.03, "PBEsol": -4.62}, "core's_part_of_a_in_HSE06_MHz": 4.3, "axial_b_MHz": {"HSE06": -5.27, "DD-PBE0": -5.33, "r²SCAN": -5.71, "PBEsol": -5.48}, "principal_values_in_HSE06_MHz": [-16.9, -1.06, -1.04], "axis_of_b_in_HSE06": "-0.59 0.70 0.41", "quadrupole_coupling_eQVzz/h_MHz": {"HSE06": -2.56, "DD-PBE0": -2.54, "r²SCAN": -2.36, "PBEsol": -2.41}, "η_in_HSE06": 0.73}, {"nucleus": "¹⁷⁷Hf", "count": 1, "place_Å": "2.90 -2.50 -0.39", "from_the_nearest_atom_with_the_most_spin_Å": 4.68, "neighbours": "7 O at 2.03 to 2.27 Å", "spin_on_each_atom": {"HSE06": 0.002, "DD-PBE0": 0.002, "r²SCAN": 0.002, "PBEsol": 0.002}, "spin_in_its_sphere_in_HSE06": {"d": 0.001}, "isotropic_a_MHz": {"HSE06": 7.4, "DD-PBE0": 7.66, "r²SCAN": 8.8, "PBEsol": 9.2}, "axial_b_MHz": {"HSE06": 0.88, "DD-PBE0": 0.9, "r²SCAN": 0.98, "PBEsol": 1.06}, "principal_values_in_HSE06_MHz": [9.16, 6.56, 6.48], "axis_of_b_in_HSE06": "-0.60 0.73 0.33"}, {"nucleus": "¹⁷O", "count": 1, "place_Å": "-1.51 1.23 1.06", "from_the_nearest_atom_with_the_most_spin_Å": 2.62, "neighbours": "3 Hf at 2.16 to 2.25 Å and 1 In at 2.22 Å", "spin_on_each_atom": {"HSE06": 0.02, "DD-PBE0": 0.021, "r²SCAN": 0.023, "PBEsol": 0.022}, "spin_in_its_sphere_in_HSE06": {"p": 0.019}, "isotropic_a_MHz": {"HSE06": -1.25, "DD-PBE0": -1.03, "r²SCAN": -1.63, "PBEsol": -0.07}, "core's_part_of_a_in_HSE06_MHz": 3.12, "axial_b_MHz": {"HSE06": -3.86, "DD-PBE0": -3.91, "r²SCAN": -4.12, "PBEsol": -3.75}, "principal_values_in_HSE06_MHz": [-8.98, 2.8, 2.42], "axis_of_b_in_HSE06": "0.99 -0.15 0.00", "quadrupole_coupling_eQVzz/h_MHz": {"HSE06": -1.22, "DD-PBE0": -1.24, "r²SCAN": -1.25, "PBEsol": -1.23}, "η_in_HSE06": 0.04}], "agreement_between_methods": {"about": "Each is against HSE06. The overlap is 1 − Σ|s − s′|/Σ(|s| + |s′|) over all atoms, and is 1 where their spins are the same. The counts and the mean are over the shells above that have a principal value of 5 MHz or more in HSE06, and the mean is of the changes' sizes, in the principal value whose axis lies nearest to that of HSE06's largest. DD-PBE0 has nearly HSE06's share of exact exchange in this host, so their agreement is little test.", "DD-PBE0": {"overlap_of_the_atoms'_spins": 0.99, "shells_with_the_same_sign_of_a": "8 of 8", "same_strongest_shell": true, "mean_change_in_the_largest_principal_value_percent": 2}, "r²SCAN": {"overlap_of_the_atoms'_spins": 0.93, "shells_with_the_same_sign_of_a": "8 of 8", "same_strongest_shell": true, "mean_change_in_the_largest_principal_value_percent": 8}, "PBEsol": {"overlap_of_the_atoms'_spins": 0.85, "shells_with_the_same_sign_of_a": "8 of 8", "same_strongest_shell": true, "mean_change_in_the_largest_principal_value_percent": 23}}, "host_crystal": {"space_group": "P2_1/c", "primitive_cell_Å": ["5.1136 0.0000 -0.0068", "0.0000 5.1816 0.0000", "-0.8647 0.0000 5.2237"], "supercell_matrix": [[-1, 2, -1], [1, 2, 1], [2, -1, -1]], "nearest_image_Å": 12.4}, "run_times": ["a rough start in PBEsol or PBEsol+U, an HSE06 relaxation, and the couplings in HSE06 and then in the three other methods, in VASP (144 atoms): 11,548 s on 16 vCPUs (AMD EPYC)."]}